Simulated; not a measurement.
{"formula": "RbGd(SO4)2·H2O", "space_group": "P2_1/c", "property": "Mössbauer parameters", "of": {"nucleus": "155Gd"}, "method": {"name": "r²SCAN", "program": "dft", "known_error": "In our tests its isomer shifts missed 17 measured ones by 0.02 mm/s on average, of a range of 0.7."}, "notes": ["The parameters are for atoms at rest. Velocities are for the γ ray of 86.5 keV. The coupling is eQVzz, for the ground level's tabulated quadrupole moment Q of +1270 mb (Stone, IAEA, INDC(NDS)-0833, 2021).", "The isomer shift is against a source in SmPd₃, from the density at the nucleus by a straight line that is fitted to the measured shifts of 17 sites. Thirteen of those sites are in closely related silicides, and none is in an oxide. In our tests on three metals, Vzz was 0.4 to 1.6 times the measured one.", "Spin–orbit coupling is left out, which can move the gradients at and beside Gd. In our tests it moved some heavy elements' by next to nothing, and Bi's in Bi₂Se₃ by over half.", "The gradients are those of the magnetic state, whose order, uneven filling of the orbitals or slight distortion can give a site a gradient or an asymmetry that the structure's symmetry forbids.", "Where the asymmetry is near 1, the signs and Vzz's axis say little.", "The remaining notes are on the crystal's structure and ground state.", "The gap in r²SCAN is typically 20 to 30% too narrow, by our tests.", "r²SCAN can choose the wrong magnetic order, or give one to a crystal that really has none."], "caution": "The crystal's structure or ground state is in some doubt; see the notes after the results.", "structure": {"cell": {"a": 10.299, "b": 8.334, "c": 10.476, "beta": 119.43}, "sites": [["Rb", "4e", 0.2073, 0.1591, 0.1798], ["Gd", "4e", 0.255, 0.64, 0.039], ["H", "4e", 0.3283, 0.5178, 0.4798], ["H", "4e", 0.4436, -0.0601, 0.1386], ["S", "4e", 0.057, 0.6357, 0.1839], ["S", "4e", 0.5057, 0.706, 0.9024], ["O", "4e", 0.069, 0.7397, 0.5877], ["O", "4e", 0.0859, 0.7069, 0.3241], ["O", "4e", 0.0957, 0.0678, 0.3882], ["O", "4e", 0.1676, 0.5111, 0.2038], ["O", "4e", 0.3422, 0.5835, 0.5622], ["O", "4e", 0.3787, 0.6205, 0.902], ["O", "4e", 0.4048, 0.0902, 0.6301], ["O", "4e", 0.4025, 0.2115, -0.0406], ["O", "4e", 0.4447, 0.6769, 0.2795]], "relaxed_in": "r²SCAN", "starting_structure": "a calculated one from the Materials Project"}, "values": {"sites": {"Gd": {"isomer_shift_mm_per_s": 0.61, "quadrupole_coupling_mm_per_s": -1.78, "Vzz_1e21_V_per_m2": -4.05, "asymmetry": 0.87, "Vzz_axis": "at 59° to its shortest bond (to O)"}}}, "ground_state": {"method": "r²SCAN", "program": "dft", "energy_above_hull_meV_per_atom": 0, "magnetic_order": "ferromagnetic", "kind_of_order_is_decided_in_this_method": false}, "notes_on_the_results": {"notes": ["No hyperfine field is given, since in our tests at Eu and Gd its contact part was 3 to 8 times the whole measured field.", "The remaining notes are on the crystal's structure and ground state.", "The crystal's relaxation moved far from the starting structure.", "The magnetic order is undecided, since the lowest states are too close to rank with confidence."]}, "run_times": {"this_property": ["r²SCAN single point with electric field gradients (60 atoms, 60 k-points, spin-polarised): 2.5 min on 16 vCPUs (AMD EPYC)."]}}